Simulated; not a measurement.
{"formula": "Nd3MnBi5", "space_group": "P6_3/mcm", "property": "plasma frequency and Fermi velocity", "method": {"name": "r²SCAN+rVV10", "program": "Our DFT code and BoltzTraP2 26.3.1", "known_error": "In our tests on 28 metals, its plasma frequencies missed the measured ones by 13% in the median and were mostly too high, most of all in the magnets Fe and FeSn, at 1.7 and 2.6 times the measured."}, "notes": ["The sums over the Fermi surface are at 300 K, without spin–orbit coupling. The plasma frequency is Drude's, unscreened. All electrons are taken to have one mean free path λ, which isn't calculated. Correlations that make electrons heavier are left out.", "These are the figures of the magnetic order that is given, and can change much with that order.", "The remaining notes are on the crystal's structure and ground state.", "Nd is calculated as trivalent, with its 4f electrons held in the core, so their moment and levels are left out. Its PAW file is pslibrary's, regenerated with an added f projector that was set by agreement with VASP.", "The ground state's values with spin–orbit coupling are our DFT code's without it, plus the changes that VASP finds in r²SCAN, since our DFT code can't add it with our PAW files that hold 4f electrons in the core.", "r²SCAN+rVV10 can give a metal moments that are too large, or that the real one lacks, and can choose the wrong order."], "caution": "Some of these results are doubtful; see the notes after them.", "values": {"plasma_frequency_eV": 3.31, "rms_fermi_velocity_1e5_m_per_s": 5.78, "resistivity_times_mean_free_path_1e-16_ohm_m2": 30.9, "lowest_plasma_frequency_eV": 2.22, "highest_plasma_frequency_eV": 4.8, "resistivity_times_mean_free_path_along_best_axis_1e-16_ohm_m2": 17.0, "resistivity_times_mean_free_path_along_worst_axis_1e-16_ohm_m2": 52.0, "spin_polarisation_of_current_percent": -28}, "structure": {"cell": {"a": 9.62, "c": 6.438}, "sites": [["Nd", "6g", 0.3787, 0, 0.25], ["Mn", "2b", 0, 0, 0], ["Bi", "4d", "1/3", "2/3", 0], ["Bi", "6g", 0.7431, 0, 0.25]], "relaxed_in": "r²SCAN+rVV10", "starting_structure": "a measured one from the Crystallography Open Database"}, "ground_state": {"method": "r²SCAN+rVV10", "program": "our DFT code", "energy_above_hull_meV_per_atom": 76, "magnetic_order_without_4f_moments": "ferromagnetic"}, "notes_on_the_results": {"notes": ["The plasma frequency is 2.22 eV in the ab plane and 4.80 along c, with a root mean square of 3.31.", "The resistivity times λ is 52.0 × 10⁻¹⁶ Ω m² in the ab plane and 17.0 along c, with a harmonic mean of 30.9.", "The mean plasma frequency is 1.99 eV for the majority spin and 2.65 eV for the minority spin, which add in squares. In these sums the two spins have 0.24 and 0.12 states per eV and atom, with root-mean-square velocities of 4.28 and 7.94 × 10⁵ m/s. With one relaxation time, the current's spin polarisation is 28%, in favour of the minority spin.", "A check of the slopes at some points suggests that the interpolation makes the plasma frequency about 3% too low.", "The remaining notes are on the crystal's structure and ground state.", "Spin–orbit coupling takes the ground state's density of states at the Fermi level from 0.37 to 0.45 per eV per atom."]}, "run_times": {"this_property": ["Our DFT code, r²SCAN+rVV10 single point with band energies, 47 runs (18 atoms, 384 k-points, spin-polarised): from 39 s (bands at 20 k-points) to 4.8 min (bands at 507 k-points) on 16 vCPUs (AMD EPYC), summing to 2.0 h.", "BoltzTraP2, band interpolation and Boltzmann transport, 6 runs (18 atoms, 16 bands): from 5 s (20 irreducible k-points) to 24 s (1,575 irreducible k-points) on 4 vCPUs (AMD EPYC), summing to 63 s.", "BoltzTraP2, band interpolation and Boltzmann transport, 2 runs (18 atoms, 16 bands): 1.9 min (4,060 irreducible k-points) and 16 min (11,111 irreducible k-points) on 32 vCPUs.", "Together these used 42 vCPU-hours."]}}